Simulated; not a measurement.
{"series": "A free film of a compound in the phase rutile (P4₂/mnm) with (001) faces, 10 layers of cations thick, at its crystal's own lattice, bare", "what_changes": "the compound", "about": "These values are gathered from the members' own records, and the series may have further members that aren't given here. A pair of members is compared in the methods that have both. The methods disagree on it if two put it in opposite orders, each by more than any stated margin, and it's otherwise too close to tell if one is within that margin. Signs are counted likewise. A percentage is null where the mean size is within the margin. Agreement between methods doesn't show that they're right.", "quantities": [{"quantity": "the mean surface energy of its two faces, in J/m²", "methods_and_checks": ["Single points, in VASP unless another code is named, on r²SCAN+rVV10 structures that the learned potential PET-MAD searched, at 0 K with static nuclei. One-shot HSE06 is HSE06's energy and levels on r²SCAN+rVV10's orbitals, without self-consistency. r²SCAN+rVV10's bare surface energies, as means over Wulff shapes, against 17 measured on oxides, nearly all by calorimetry on powders: 28% off on average (our mark is 25%), and 7 are too large in size; the changes between them are 79% off (mark 50%), and 37 of 49 go the right way. This missed our marks. The measurements disagree too: monoclinic ZrO2 has 3.45 J/m² by its heat of solution (Radha et al., 2009), and 1.93 by that of adsorbing water (Drazin and Castro, 2015). r²SCAN+rVV10's shifts of the outer atoms, against 18 from diffraction on TiO2, Al2O3, MgO and ZnO: 64% off on average (our mark is 40%), and 12 are too large in size; 16 of 18 have the right sign. This missed our marks. A search with twice the effort, from another seed, found a lower form, by over 0.02 J/m², in 0 of 40 bare films that keep their phase. The largest gain was 0.00 J/m², or 0% of their mean surface energy. The records give the forms so found, but a film with no such start may have missed as much."], "members": [{"member": "TiO2", "r²SCAN+rVV10": 1.669, "r²SCAN": 1.435, "PBEsol": 1.312, "LDA": 1.588, "one-shot HSE06": 1.315, "PBEsol in Quantum ESPRESSO": 1.345}, {"member": "SnO2", "r²SCAN+rVV10": 2.346, "r²SCAN": 2.138, "PBEsol": 1.981, "LDA": 2.235, "one-shot HSE06": 2.049}, {"member": "GeO2", "r²SCAN+rVV10": 2.563, "r²SCAN": 2.302, "PBEsol": 2.155, "LDA": 2.502, "one-shot HSE06": 2.181}], "agreement": {"margin": 0.02, "all methods": {"on_each_member's_sign": {"agree": 3, "disagree": 0}, "on_each_pair's_order": {"agree": 3, "disagree": 0}}, "r²SCAN against r²SCAN+rVV10": {"on_each_member's_sign": {"agree": 3, "disagree": 0}, "on_each_pair's_order": {"agree": 3, "disagree": 0}, "mean_difference": -0.234, "mean_absolute_difference_as_percent_of_the_mean_size": 10.7, "mean_absolute_difference_in_changes_between_members_as_percent_of_their_mean_size": 5.9}, "PBEsol against r²SCAN+rVV10": {"on_each_member's_sign": {"agree": 3, "disagree": 0}, "on_each_pair's_order": {"agree": 3, "disagree": 0}, "mean_difference": -0.377, "mean_absolute_difference_as_percent_of_the_mean_size": 17.2, "mean_absolute_difference_in_changes_between_members_as_percent_of_their_mean_size": 5.7}, "LDA against r²SCAN+rVV10": {"on_each_member's_sign": {"agree": 3, "disagree": 0}, "on_each_pair's_order": {"agree": 3, "disagree": 0}, "mean_difference": -0.0843, "mean_absolute_difference_as_percent_of_the_mean_size": 3.8, "mean_absolute_difference_in_changes_between_members_as_percent_of_their_mean_size": 5.6}, "one-shot HSE06 against r²SCAN+rVV10": {"on_each_member's_sign": {"agree": 3, "disagree": 0}, "on_each_pair's_order": {"agree": 3, "disagree": 0}, "mean_difference": -0.344, "mean_absolute_difference_as_percent_of_the_mean_size": 15.7, "mean_absolute_difference_in_changes_between_members_as_percent_of_their_mean_size": 9.5}}}, {"quantity": "the film's energy over the compound's usual crystal, in meV per cation", "methods_and_checks": ["Single points, in VASP unless another code is named, on r²SCAN+rVV10 structures that the learned potential PET-MAD searched, at 0 K with static nuclei. One-shot HSE06 is HSE06's energy and levels on r²SCAN+rVV10's orbitals, without self-consistency. r²SCAN+rVV10's bare surface energies, as means over Wulff shapes, against 17 measured on oxides, nearly all by calorimetry on powders: 28% off on average (our mark is 25%), and 7 are too large in size; the changes between them are 79% off (mark 50%), and 37 of 49 go the right way. This missed our marks. The measurements disagree too: monoclinic ZrO2 has 3.45 J/m² by its heat of solution (Radha et al., 2009), and 1.93 by that of adsorbing water (Drazin and Castro, 2015). r²SCAN+rVV10's shifts of the outer atoms, against 18 from diffraction on TiO2, Al2O3, MgO and ZnO: 64% off on average (our mark is 40%), and 12 are too large in size; 16 of 18 have the right sign. This missed our marks. A search with twice the effort, from another seed, found a lower form, by over 0.02 J/m², in 0 of 40 bare films that keep their phase. The largest gain was 0.00 J/m², or 0% of their mean surface energy. The records give the forms so found, but a film with no such start may have missed as much."], "members": [{"member": "TiO2", "r²SCAN+rVV10": 437.9, "r²SCAN": 376.3, "PBEsol": 344.2, "LDA": 416.6, "one-shot HSE06": 345.0}, {"member": "SnO2", "r²SCAN+rVV10": 660.1, "r²SCAN": 601.7, "PBEsol": 557.4, "LDA": 628.9, "one-shot HSE06": 576.5}, {"member": "GeO2", "r²SCAN+rVV10": 620.5, "r²SCAN": 557.5, "PBEsol": 521.8, "LDA": 605.8, "one-shot HSE06": 528.0}], "agreement": {"margin": 3.0, "all methods": {"on_each_member's_sign": {"agree": 3, "disagree": 0}, "on_each_pair's_order": {"agree": 3, "disagree": 0}}, "r²SCAN against r²SCAN+rVV10": {"on_each_member's_sign": {"agree": 3, "disagree": 0}, "on_each_pair's_order": {"agree": 3, "disagree": 0}, "mean_difference": -61.0, "mean_absolute_difference_as_percent_of_the_mean_size": 10.6, "mean_absolute_difference_in_changes_between_members_as_percent_of_their_mean_size": 2.1}, "PBEsol against r²SCAN+rVV10": {"on_each_member's_sign": {"agree": 3, "disagree": 0}, "on_each_pair's_order": {"agree": 3, "disagree": 0}, "mean_difference": -98.4, "mean_absolute_difference_as_percent_of_the_mean_size": 17.2, "mean_absolute_difference_in_changes_between_members_as_percent_of_their_mean_size": 4.1}, "LDA against r²SCAN+rVV10": {"on_each_member's_sign": {"agree": 3, "disagree": 0}, "on_each_pair's_order": {"agree": 3, "disagree": 0}, "mean_difference": -22.4, "mean_absolute_difference_as_percent_of_the_mean_size": 3.9, "mean_absolute_difference_in_changes_between_members_as_percent_of_their_mean_size": 7.4}, "one-shot HSE06 against r²SCAN+rVV10": {"on_each_member's_sign": {"agree": 3, "disagree": 0}, "on_each_pair's_order": {"agree": 3, "disagree": 0}, "mean_difference": -89.7, "mean_absolute_difference_as_percent_of_the_mean_size": 15.7, "mean_absolute_difference_in_changes_between_members_as_percent_of_their_mean_size": 4.2}}}, {"quantity": "the film's gap, in eV", "methods_and_checks": ["Single points, in VASP unless another code is named, on r²SCAN+rVV10 structures that the learned potential PET-MAD searched, at 0 K with static nuclei. One-shot HSE06 is HSE06's energy and levels on r²SCAN+rVV10's orbitals, without self-consistency. The crystals' ionisation energies in HSE06, one-shot or self-consistent, against 9 from photoemission on oxides and GaN: 7% off on average (our mark is 10%), and 3 are too large in size; the changes between them are 71% off (mark 50%), and 24 of 27 go the right way. This missed our marks. A search with twice the effort, from another seed, found a lower form, by over 0.02 J/m², in 0 of 40 bare films that keep their phase. The largest gain was 0.00 J/m², or 0% of their mean surface energy. The records give the forms so found, but a film with no such start may have missed as much. One-shot gaps are wider than self-consistent ones by 10% in TiO2, 32% in CeO2, and within 5% of them in our other compounds that had both."], "members": [{"member": "TiO2", "r²SCAN+rVV10": 2.59, "one-shot HSE06": 4.15}, {"member": "SnO2", "r²SCAN+rVV10": 1.19, "one-shot HSE06": 2.32}, {"member": "GeO2", "r²SCAN+rVV10": 1.38, "one-shot HSE06": 2.61}], "agreement": {"margin": 0.05, "one-shot HSE06 against r²SCAN+rVV10": {"on_each_member's_sign": {"agree": 3, "disagree": 0}, "on_each_pair's_order": {"agree": 3, "disagree": 0}, "mean_difference": 1.31, "mean_absolute_difference_as_percent_of_the_mean_size": 76.0, "mean_absolute_difference_in_changes_between_members_as_percent_of_their_mean_size": 30.7}}}, {"quantity": "the crystal's ionisation energy through the film's faces, as their mean, in eV", "methods_and_checks": ["Single points, in VASP unless another code is named, on r²SCAN+rVV10 structures that the learned potential PET-MAD searched, at 0 K with static nuclei. One-shot HSE06 is HSE06's energy and levels on r²SCAN+rVV10's orbitals, without self-consistency. The crystals' ionisation energies in HSE06, one-shot or self-consistent, against 9 from photoemission on oxides and GaN: 7% off on average (our mark is 10%), and 3 are too large in size; the changes between them are 71% off (mark 50%), and 24 of 27 go the right way. This missed our marks. A search with twice the effort, from another seed, found a lower form, by over 0.02 J/m², in 0 of 40 bare films that keep their phase. The largest gain was 0.00 J/m², or 0% of their mean surface energy. The records give the forms so found, but a film with no such start may have missed as much. One-shot gaps are wider than self-consistent ones by 10% in TiO2, 32% in CeO2, and within 5% of them in our other compounds that had both."], "members": [{"member": "TiO2", "r²SCAN+rVV10": 5.96, "one-shot HSE06": 6.64}, {"member": "SnO2", "r²SCAN+rVV10": 6.61, "one-shot HSE06": 7.49}, {"member": "GeO2", "r²SCAN+rVV10": 7.12, "one-shot HSE06": 8.01}], "agreement": {"margin": 0.05, "one-shot HSE06 against r²SCAN+rVV10": {"on_each_member's_sign": {"agree": 3, "disagree": 0}, "on_each_pair's_order": {"agree": 3, "disagree": 0}, "mean_difference": 0.817, "mean_absolute_difference_as_percent_of_the_mean_size": 12.4, "mean_absolute_difference_in_changes_between_members_as_percent_of_their_mean_size": 18.1}}}, {"quantity": "the mean surface stress, in N/m", "methods_and_checks": ["Single points, in VASP unless another code is named, on r²SCAN+rVV10 structures that the learned potential PET-MAD searched, at 0 K with static nuclei. One-shot HSE06 is HSE06's energy and levels on r²SCAN+rVV10's orbitals, without self-consistency. It hasn't been checked against measurements. A search with twice the effort, from another seed, found a lower form, by over 0.02 J/m², in 0 of 40 bare films that keep their phase. The largest gain was 0.00 J/m², or 0% of their mean surface energy. The records give the forms so found, but a film with no such start may have missed as much."], "members": [{"member": "TiO2", "r²SCAN+rVV10": 1.07}, {"member": "SnO2", "r²SCAN+rVV10": 2.7}, {"member": "GeO2", "r²SCAN+rVV10": 4.72}]}]}